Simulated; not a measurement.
{"formula": "Sc4Pd5Zn", "space_group": "P4/mmm", "property": "Bader charges", "method": {"name": "r²SCAN, with Bader's analysis of the density", "program": "our DFT code", "known_error": "In our tests on over 100 crystals, our DFT code's and VASP's mean charges of an element differed by 0.01 e in the median, and by about 0.3 e at most, in perchlorates, where our DFT code's match a calculation with all the electrons."}, "notes": ["Sites are numbered by element in the order of the structure's list, and are given only where an element's atoms differ by 0.05 e or more.", "A Bader charge is not an oxidation state: in a salt it's usually smaller, and in an alloy it also counts how the atoms share the space.", "Our own script averages the atoms' charges, and gives any maximum of the density on a bond between two like atoms of a non-metal or metalloid to those atoms.", "Electrons between the atoms, as in an electride, count as an atom's unless the density has a maximum there."], "structure": {"cell": {"a": 3.27, "c": 15.972}, "sites": [["Sc", "2g", 0, 0, 0.1046], ["Sc", "2g", 0, 0, 0.3135], ["Pd", "1c", 0.5, 0.5, 0], ["Pd", "2h", 0.5, 0.5, 0.2107], ["Pd", "2h", 0.5, 0.5, 0.4123], ["Zn", "1b", 0, 0, 0.5]], "relaxed_in": "r²SCAN", "starting_structure": "a calculated one from the Alexandria database"}, "values": {"mean_charges_e": {"Sc": 1.6, "Pd": -1.35, "Zn": 0.32}, "charges_of_unlike_sites_e": {"Pd1": -1.59, "Pd2": -1.56, "Pd3": -1.01}, "mean_basin_volumes_Å3": {"Sc": 10.7, "Pd": 23.0, "Zn": 12.8}}, "ground_state": {"method": "r²SCAN", "program": "our DFT code", "energy_above_hull_meV_per_atom": 15, "magnetic_order": "none"}, "run_times": {"this_property": ["Our DFT code, r²SCAN single point with Bader charges (10 atoms, 484 k-points): 22 s on 4 vCPUs (AMD EPYC)."]}}